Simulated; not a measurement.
{"film": "amorphous InGaZnO₄", "defect": "one added H", "method": "Plane-wave PAW DFT in VASP 6.6.1, with the potentials In_d, Ga_d_GW, Zn, O and H, at 450 eV, in a periodic amorphous cell of about 72 metal atoms, made self-consistent at the one k-point (¼, ¼, ¼). Each run begins with a rough one in PBEsol, which in a charged cell gives a BRMIX warning, as it starts from neutral atoms. Every run is a single point at a structure that r²SCAN relaxed in our DFT code, in a cell that a learned potential had quenched. A defect's structure is a minimum from a search about one site. It needn't be the lowest there, nor its charge the stable one. The cell has one defect for about 100 O, and a uniform background cancels any charge. Its O are matched to the perfect film's by the least movement, which also names any vacant site, and a distance from the defect is from the nearest of that site and its H. r²SCAN and LAK are meta-GGAs, and HSE06 is a screened hybrid. A quadrupole coupling, as NMR sees it, is C_Q = eQV_zz/h, where V_zz is the largest principal value in size of the electric field gradient at the nucleus, with the atoms at rest and no spin. η is that tensor's asymmetry, from 0 to 1, and near 1 the sign of C_Q means little. Q is 2.85783 for ²H, −25.58 for ¹⁷O, 772 for ¹¹⁵In, 107 for ⁷¹Ga and 122 for ⁶⁷Zn, in mb (Pyykkö, Mol. Phys. 116, 1328, 2018), the last good to 8%. The cores are frozen, so their polarisation is left out. The atoms described are any H, any hydroxyl's O, the nearest metal to any H on metal and, where electrons are trapped, the nearby metal or pair of metals whose spheres gain most s electrons in r²SCAN. Beside an H, those must also match the metals that hold the electrons in our DFT code. If that leaves no O or no metal, the most changed one is added, which is that within 4 Å whose 1s level the defect moves most, up or down. In, Ga and Zn count as bonded to O within 2.65, 2.35 and 2.5 Å, and to H within 2.45, 2.2 and 2.25, and H to O within 1.3.", "film's_making": "The film is modelled by 8 cubic, periodic and stoichiometric cells of 168 atoms, with no surface and no hydrogen of their own. A learned potential cooled each from a melt, at 10 K/ps from 1,900 to 700 K, at no pressure. r²SCAN relaxed the cells to zero pressure, though a cube keeps a shear stress of about 1 GPa, and aged them: it put a vacancy (neutral, and +2) or a proton at each O, or a hydride beside each metal atom, relaxed, undid that and relaxed again, and kept any form that was over 0.04 eV lower with no O–O or metal–metal bond. A wider search can still find lower ones. A sputtered or ALD film isn't made so, and its structure may differ.", "known_errors": "Against PySCF's r²SCAN with all electrons in 11 small molecules, the gradients at In, Ga and Zn were on average 10 to 12% too small with the usual potentials, and 2 to 4% with semicore ones, which free the next s and p shells. With either they were about 4% too small at O, and 3% too large at H. In four cells of amorphous InGaZnO₄, semicore potentials raised In's by 10%, Ga's by 9% and Zn's by 4%. No value here is corrected for that. In five defects' cells with the usual potentials, a cutoff of 600 eV or four k-points moved an element's in r²SCAN by under 1% on average. No larger cell was tried, and no second code has repeated a film.", "lab_check": "Against seven measured couplings of Zn, Ga and O in crystalline oxides and hydroxides, r²SCAN's median miss was 20%, which misses our bar of 15%, LAK's 20% and HSE06's 18%. r²SCAN's were 20 to 26% too small at three Ga, 43% at the one Zn, and up to 17% too large at three O. With semicore potentials, which we tried afterwards, its median miss was 18%. We found none at In or H, or in a film.", "series": "Quadrupole couplings: added H atoms in amorphous InGaZnO₄", "cell": {"name": "cell 3, site 113", "atoms_with_no_defect": "In24 Ga24 Zn24 O96", "side_Å": 12.92, "film's_density_g/cm³": 5.84}, "charge": "−1", "hydrogen_is": "a hydroxyl", "atoms_within_4_Å_of_the_defect_or_described_below,_by_their_numbers_in_this_cell,_xyz_in_Å": "H 168: 0.00 0.00 0.00; O 129: -0.93 -0.28 -0.05; O 85: 1.75 1.33 -0.16; O 112: 0.10 0.30 -2.38; Ga 38: -1.69 0.66 -1.76; Ga 46: -2.10 0.58 1.29; O 113: -0.76 0.20 2.58; O 155: 1.80 -1.26 1.61; Ga 40: 0.18 -1.39 2.40; Ga 36: 1.60 1.36 -2.02; In 3: 2.54 -1.58 -0.40; O 107: -2.52 1.66 -0.34; Zn 58: -1.96 -2.35 0.36; In 8: 0.52 -1.84 -2.57; O 86: -1.17 -2.81 -1.33; Zn 65: 1.08 3.16 0.32; O 92: -0.87 -2.75 1.88; O 114: -3.28 -0.85 1.07; O 96: -3.13 -0.59 -2.13; O 99: 1.10 3.20 -2.02; O 147: -2.46 2.15 2.25; O 97: -0.75 3.86 0.71", "about_this_form": ["A wider search in r²SCAN has since found a lower form at this site and charge.", "Its H is bonded as at charge +1, and metals nearby trap the two further electrons. Except in Ga-rich films with no In, such forms nearly always lie over their site's form at +1 in HSE06, even with the Fermi level at the conduction edge.", "The film doesn't go back once this defect is undone, so its changes include a lasting rearrangement."], "nuclei": [{"nucleus": "²H of atom 168", "is": "a hydroxyl's H", "neighbours_(and_how_many_O_each_metal_has)": "nearest O at 0.971 and 2.20 Å; its O has Ga at 1.97 Å (5 O), Ga at 2.09 Å (5 O), Zn at 2.35 Å (5 O)", "C_Q_MHz": {"r²SCAN": 0.277, "LAK": 0.277, "HSE06": 0.279}, "η": {"r²SCAN": 0.02, "LAK": 0.03, "HSE06": 0.02}}, {"nucleus": "¹⁷O of atom 129", "is": "a hydroxyl's O", "neighbours_(and_how_many_O_each_metal_has)": "Ga at 1.97 Å (5 O), Ga at 2.09 Å (5 O), Zn at 2.35 Å (5 O); H at 0.971 Å", "from_the_defect_Å": 0.97, "in_the_perfect_film": "Ga at 1.89 Å (4 O), In at 2.00 Å (5 O), In at 2.10 Å (6 O)", "moved_from_there_Å": 3.39, "in_the_perfect_film_in_r²SCAN": {"C_Q_MHz": 5.74, "η": 0.43}, "C_Q_MHz": {"r²SCAN": -6.61, "LAK": -6.87, "HSE06": -6.62}, "η": {"r²SCAN": 0.25, "LAK": 0.21, "HSE06": 0.26}}, {"nucleus": "¹¹⁵In of atom 3", "is": "a metal with a share of the trapped electrons", "neighbours": "O at 2.17, 2.28 and 2.34 Å; nearest metal In at 2.97 Å", "from_the_defect_Å": 3.02, "in_the_perfect_film": "O at 2.00, 2.08, 2.12, 2.20 and 2.38 Å; nearest metal Zn at 2.99 Å", "moved_from_there_Å": 0.72, "s_electrons_gained_in_r²SCAN": 0.21, "in_the_perfect_film_in_r²SCAN": {"C_Q_MHz": 224, "η": 0.55}, "C_Q_MHz": {"r²SCAN": -340, "LAK": -353, "HSE06": -357}, "η": {"r²SCAN": 0.62, "LAK": 0.58, "HSE06": 0.61}}, {"nucleus": "¹¹⁵In of atom 8", "is": "a metal with a share of the trapped electrons", "neighbours": "O at 2.17, 2.19, 2.26, 2.30 and 2.31 Å; nearest metal In at 2.97 Å", "from_the_defect_Å": 3.21, "in_the_perfect_film": "O at 2.10, 2.17, 2.17, 2.18, 2.21 and 2.24 Å; nearest metal Ga at 3.02 Å", "moved_from_there_Å": 0.28, "s_electrons_gained_in_r²SCAN": 0.06, "in_the_perfect_film_in_r²SCAN": {"C_Q_MHz": -143, "η": 0.14}, "C_Q_MHz": {"r²SCAN": 126, "LAK": 126, "HSE06": 131}, "η": {"r²SCAN": 0.2, "LAK": 0.24, "HSE06": 0.21}}], "other_atoms_within_4_Å": {"columns": "the atom (and its neighbours), its distance from the defect in Å, C_Q in MHz in the perfect film in r²SCAN, the same here in r²SCAN, LAK and HSE06, and η here in r²SCAN", "rows": ["O 85 (InGaZn) 2.20 4.53 3.02 2.86 3.10 0.84", "O 112 (InGa2) 2.40 5.51 6.07 5.79 6.22 0.53", "Ga 38 (5 O, was 4 O) 2.53 10.5 11.5 11.5 11.9 0.71", "Ga 46 (5 O, was 4 O) 2.53 30.0 15.6 15.6 16.2 0.61", "O 113 (InGa2) 2.70 4.11 3.61 3.21 3.88 0.39", "O 155 (In2Ga) 2.72 6.27 5.75 5.30 6.00 0.13", "Ga 40 (4 O) 2.78 16.4 16.4 16.6 17.0 0.30", "Ga 36 (4 O) 2.92 18.3 13.0 13.2 -13.6 0.98", "O 107 (Ga3) 3.04 5.22 3.85 3.55 4.04 0.76", "Zn 58 (5 O, was 4 O) 3.09 18.4 16.5 16.9 16.9 0.87", "O 86 (In2Zn2) 3.32 2.04 2.16 2.00 2.27 0.80", "Zn 65 (5 O) 3.35 25.9 -12.3 -12.5 -12.7 0.85", "O 92 (InGaZn) 3.45 5.57 5.20 4.84 5.40 0.23", "O 114 (InGaZn2) 3.55 -3.41 -2.58 -2.36 -2.76 0.35", "O 96 (GaZn3) 3.83 -3.33 -2.79 -2.78 -2.87 0.93", "O 99 (InGaZn2, was InZn2) 3.94 4.27 -3.65 -3.44 -3.86 0.43", "O 147 (InGa2) 3.97 4.84 5.36 5.10 5.49 0.18", "O 97 (InGaZn2) 3.99 -2.04 -2.23 -2.09 -2.35 0.58"]}, "run_times": ["r²SCAN ground state, with core levels and field gradients, in VASP, 2 runs (168 to 169 atoms): 440 to 498 s each on 16 vCPUs (AMD EPYC, Intel Xeon).", "LAK ground state, with core levels and field gradients, in VASP (169 atoms): 766 s on 16 vCPUs (Intel Xeon).", "HSE06 ground state, with core levels and field gradients, in VASP (169 atoms): 2,959 s on 16 vCPUs (AMD EPYC)."]}